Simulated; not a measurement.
{"fragment": "SiH3I", "formula": "SiH3I", "covered_by": "Si*, 21 in the cell, or 15.4 a nm²", "face": "C54-TiSi₂(111)", "about": "Part of a network of reactions for the thermal atomic layer deposition of TiSi2 on itself. The slab was cut from the crystal at rev-vdW-DF2's lattice (a = 4.805, b = 8.267, c = 8.541 Å), and is 6.9 Å thick, with its lowest 42% of atoms held and Si outermost. In rev-vdW-DF2 it had the lowest surface energy of 26 endings of 9 low-index faces that aren't polar, each in its smallest cell, at chemical potentials midway between those of the film's equilibria with its two neighbouring solids. In rev-vdW-DF2's tests of this slab with Cl, CO and an adatom, a finer k-mesh than the energies' moved an energy of adsorption by up to 0.01 eV (1.1%), a wider cell (where the site was the same) by 0.006 eV (0.5%), and more held layers by 0.04 eV (3.5%), where the percentages are of those energies' mean size. The film is taken to be this form of the crystal, though it may grow in another, or be amorphous.", "method": "Plane-wave PAW DFT in our DFT code. rev-vdW-DF2 made the structures and vibrations, from starts that learned potentials proposed, and r²SCAN+rVV10, optB88-vdW and RPBE are single points on those structures. optB88-vdW is close kin to rev-vdW-DF2, so their agreement shows little. RPBE has no dispersion, so it binds large fragments too weakly, to the slab and to each other. A star marks what is adsorbed. Energies are electronic, with no zero-point energy unless they say so. PET-MAD ran with D3 dispersion. The slab is Ti24Si48, with its lowest 30 atoms held, in a cell of 1.36 nm² by 27.5 Å, with a dipole correction. Its k-mesh is 2×2 shifted for structures and 3×3 for energies, which are extrapolated from a Gaussian smearing of 0.2 eV. Each energy had a search for lower electronic states. rev-vdW-DF2's also tested for a magnet, and the other methods have spin only where it found one. In a bond or a structure the slab's atoms are marked (s) and the layer's (l), and z is from the slab's highest atom under the layer alone. Atoms count as bonded within 1.22 times the sum of their covalent radii plus 0.1 Å, and hollows of different stacking aren't told apart. Wavenumbers are with the slab held still, so by the reduced mass the stretch of a bond to one of its atoms is too low, by up to about half where that atom is much the lighter. The layer is held still too, so the stretch of a heavy atom's bond to one of its light atoms can be several times too low. The layer serves as the surface. Its atoms stay near their places in the lowest arrangement found in which all touch the slab, and none of the slab's moves by over about 1.8 Å. Each energy is taken against that layer alone. Whatever the equation names is added to the whole layer. Whether such a layer would form, or last at a process's temperature, isn't tested here.", "the_layer_alone_in_rev-vdW-DF2": {"copies_by_their_bonds": {"Si to 2 Si and 1 Ti": 6, "Si to 4 Si and 2 Ti": 5, "Si to 1 Si": 3, "Si to 2 Si": 2, "Si to 1 Si and 1 Ti": 2, "no bond to the slab": 1, "Si to 3 Si and 2 Ti": 1, "Si to 3 Si and 1 Ti": 1}, "contacts_of_bonding_length_between_copies": {"Si–Si": 29}, "it_rebuilds_the_face": "It moves atoms of the slab by up to about 1.3 Å."}, "known_errors": ["Against 9 binding energies of H, O and small molecules on Ru, Rh and Ir, derived from measurements, the mean absolute error was 0.33 eV (29% of the mean size) in rev-vdW-DF2, 0.49 (43%) in r²SCAN+rVV10, 0.33 (29%) in optB88-vdW and 0.29 (25%) in RPBE. In rev-vdW-DF2, all of them were too strong. RPBE's error is mostly that of NH₃ and two alkanes, which it binds too weakly or not at all. In rev-vdW-DF2, 7 differences between them of over 0.2 eV (0.61 on average) were 25% off, and 100% had the right sign. So rev-vdW-DF2 missed our pass mark (0.2 eV and 25%, with differences under 50% off and 85% right in sign). Trends between faces are barely tested. No measured case had a halogen, a precursor or a large ligand, or was on Mo or a compound.", "That check is of clean faces. Among spectators only two values were checked, water's binding among O on Ru and CO's barrier to burning among O on Rh (with 0.44 of a layer, against the measured 0.5), and the mean absolute error was 0.18 eV (20% of the mean size) in rev-vdW-DF2, 0.33 (37%) in r²SCAN+rVV10, 0.18 (21%) in optB88-vdW and 0.27 (30%) in RPBE. These are too few for a pass.", "A lower arrangement may exist. A fragment that is no step's reactant has seldom had such a start.", "Of 161 random states and tops on covered faces, a search twice as long from another seed found one lower by over 0.1 eV for 29 (18%), by 1.12 eV at most, and only a higher one for 25. It found one for 1 of the 2 that had none.", "In 14 random cases with no spin in the narrower cells, VASP's r²SCAN+rVV10 gave the saddles' heights over their two ends within 0.008 eV of this program's on average (1.0% of their mean size), and 0.04 eV at worst."], "search": "The learned potential PET-MAD relaxed 40 starts, and then 16 changes to the lowest. The starts brought the free molecule down onto the layer, so a lower form may lie behind a barrier. Another learned potential relaxed the lowest again, with more starts. DFT relaxed 5 of the proposed structures.", "reaction": "SiH3I(g) → SiH3I*", "its_energy_eV": {"covered": {"rev-vdW-DF2": -0.5, "r²SCAN+rVV10": -0.48, "optB88-vdW": -0.58, "RPBE": 0.19, "range": "0.77 eV, 176% of their mean size (0.10 eV without RPBE)", "signs": "differ, but only by RPBE's"}}, "in_rev-vdW-DF2": {"bonded": "no bond to the slab", "bonds_to_the_slab_Å": "none, and the nearest contact is 3.33 Å", "own_bonds_Å": {"Si1–H2": 1.49, "Si1–H3": 1.49, "Si1–H4": 1.49, "Si1–I5": 2.47}, "bader_charge_e": -0.0, "bader_charges_e": {"Si1": 2.46, "H2": -0.64, "H3": -0.64, "H4": -0.65, "I5": -0.54}, "work_function_eV": {"the_layer_alone": 4.68, "with_it": 4.54}, "wavenumbers_cm-1": "16 22 34 44 68 130 333 555 560 853 898 910 2151 2179 2189", "structure_Å": "Si1 0.00 0.00 4.57; H2 0.15 0.54 5.95; H3 -1.25 -0.80 4.45; H4 0.04 1.10 3.57; I5 1.92 -1.50 4.15"}, "notes": ["So that value says nothing of the layer's effect, and isn't given."], "doubts": ["Some of these results are doubtful; see the notes after them."], "notes_on_the_results": {"doubts": ["The layer itself may not last. In rev-vdW-DF2 a structure of it in which a copy rose out of contact with the slab lay 0.75 eV lower, and was set aside."]}, "run_times": ["a search for a fragment's layers with the learned potential PET-MAD (102 atoms): 2,171 s on 16 vCPUs (AMD EPYC).", "anneals by molecular dynamics, and relaxations with a learned potential, and not DFT (93 atoms): 103 s on one shared H100.", "relaxations with a learned potential, and not DFT, 2 runs (93 to 98 atoms): 2 to 14 s each on one shared H100.", "rev-vdW-DF2 relaxation of a slab in our DFT code, 12 runs (93 to 98 atoms): 78 to 835 s each on 16 vCPUs (AMD EPYC, Intel Xeon).", "rev-vdW-DF2 single point on a slab in our DFT code, with a search for lower electronic states, 4 runs (93 to 98 atoms): 32 to 942 s each on 16 vCPUs (AMD EPYC, Intel Xeon).", "a search for a fragment's poses with the learned potential PET-MAD (98 atoms): 240 s on 16 vCPUs (AMD EPYC).", "r²SCAN+rVV10 single point on a slab in our DFT code, with a search for lower electronic states, 2 runs (93 to 98 atoms): 226 to 291 s each on 16 vCPUs (Intel Xeon).", "optB88-vdW single point on a slab in our DFT code, with a search for lower electronic states, 2 runs (93 to 98 atoms): 81 to 98 s each on 16 vCPUs (Intel Xeon).", "RPBE single point on a slab in our DFT code, with a search for lower electronic states, 2 runs (93 to 98 atoms): 58 to 71 s each on 16 vCPUs (Intel Xeon).", "rev-vdW-DF2 force constants of an adsorbate by finite differences in our DFT code (98 atoms): 695 s on 16 vCPUs (Intel Xeon)."]}